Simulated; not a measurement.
{"formula": "Sr2PbV2O8", "space_group": "R3m", "property": "refractive index and optical absorption", "method": {"name": "r²SCAN with spin–orbit coupling, by independent particles, with the shift that would give HSE06's gap without the coupling, and without excitons, local fields or phonons", "program": "dft", "known_error": "In our tests it missed 15 measured gaps of compounds of Tl, Pb or Bi by 0.4 eV on average, mostly too low, and eight refractive indices were 4% too high."}, "notes": ["Each transition is smeared by 0.1 eV, which limits how well an onset is placed.", "The onsets share the error of HSE06's gap. In our tests on 35 oxides of early transition metals to which it gave over 4 eV, HSE06's gap was always wider than the measured one, mostly an edge of absorption, by 1.0 eV on average.", "The remaining notes are on the crystal's structure and ground state.", "In our tests on thirteen oxides of pentavalent V, the gap in r²SCAN was from 13% narrower than the measured one to 30% wider, and more often wider.", "With spin–orbit coupling a gap in r²SCAN is usually too narrow, so it needn't be nearer the real one than the gap without."], "structure": {"cell": {"a": 5.637, "c": 20.158}, "sites": [["Sr", "3a", 0, 0, 0], ["Sr", "3a", 0, 0, 0.2007], ["Pb", "3a", 0, 0, 0.4032], ["V", "3a", 0, 0, 0.6061], ["V", "3a", 0, 0, 0.7954], ["O", "3a", 0, 0, 0.5219], ["O", "3a", 0, 0, 0.8792], ["O", "9b", 0.1656, 0.8344, 0.7668], ["O", "9b", 0.1681, 0.8319, 0.301]], "relaxed_in": "r²SCAN", "starting_structure": "a calculated one, made by putting other elements into a structure from the Materials Project or the Crystallography Open Database and relaxing it with the learned potential PET-OMat"}, "values": {"refractive_index_at_long_wavelengths": 2.12, "electronic_permittivity": 4.48, "refractive_index_at_589_nm": 2.18, "refractive_index_at_589_nm_by_polarisation": {"across c": 2.17, "along c": 2.2}, "birefringence_at_long_wavelengths": 0.03, "birefringence_at_589_nm": 0.03, "abbe_number": 23, "onset_of_direct_absorption_at_1_per_μm_eV": 4.59, "onset_above_band_gap_eV": 0.08, "onset_of_direct_absorption_at_10_per_μm_eV": 4.63, "direct_absorption_at_589_nm_per_μm": 0, "efficiency_of_an_ideal_solar_cell_0.5_μm_thick_by_direct_absorption_percent": 0.0}, "ground_state": {"method": "r²SCAN", "program": "dft", "energy_above_hull_meV_per_atom": 4, "magnetic_order": "none"}, "notes_on_the_results": {"notes": ["Every transition is moved up by 0.94 eV, which without the coupling would make the least direct gap 4.93 eV, as in HSE06. The coupling narrows r²SCAN's least direct gap by 0.34 eV, to 3.65 eV, which the shift makes 4.59 eV. It narrows r²SCAN's band gap by 0.25 eV, and the same change turns the 4.76 eV in HSE06 into 4.51 eV.", "Up to 12 eV, the mean ε₂, smoothed by 0.1 eV, has peaks of 6.2 at 5.7 eV and 7.0 at 7.3 eV.", "Without the coupling, by the same functional and shift, absorption would reach 1 per μm at 4.93 eV, which is 0.17 eV above its band gap of 4.76 eV; the index at 589 nm would be 2.16; the Abbe number would be 24.7; a film's efficiency would be 0.0%."]}, "run_times": {"this_property": ["r²SCAN single point (13 atoms, 4×4×4 k-mesh): 8 s on 4 vCPUs (Intel Xeon).", "HSE06 single point with band energies (13 atoms, 36 k-points, bands at 4 k-points): 12 s on 16 vCPUs (AMD EPYC 9R45).", "r²SCAN+SOC single point with band energies (13 atoms, 4×4×4 k-mesh, with a search for the band edges over many further k-points): 20 s on 16 vCPUs (Intel Xeon).", "r²SCAN+SOC single point with independent-particle optics (13 atoms, 128 k-points, 8,192-point k-mesh for the optics, 228 bands): 8.8 min on 16 vCPUs (AMD EPYC).", "r²SCAN single point with independent-particle optics (13 atoms, 128 k-points, 8,192-point k-mesh for the optics, 114 bands): 3.7 min on 16 vCPUs (Intel Xeon).", "r²SCAN single point with independent-particle optics (13 atoms, 108 k-points, 114 bands, k·p interpolation between the k-points): 51 s on 4 vCPUs (Intel Xeon).", "Together these used 3.5 vCPU-hours."]}}